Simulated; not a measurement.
{"formula": "NiSO4", "space_group": "Cmcm", "property": "relaxed structure and ground state", "method": {"name": "LDA", "program": "dft", "in_general": "The crystal is relaxed with density functional theory in a plane-wave PAW code, using LDA, the local density approximation, with spin. DFT starts from a learned potential's guess (PET-MAD or PET-OMat) where that lies near the starting structure, and from the starting structure too where the guess goes far. A few collinear magnetic orders are tried wherever a moment survives, and the relaxation keeps the starting symmetry unless such an order lowers it. All this is at 0 K, for perfectly ordered crystals, without zero-point energy, spin–orbit coupling, a Hubbard U or long-range dispersion forces.", "caveats": ["Its PAW files were made for PBE, and in tests two programs' LDA formation energies typically differed by 0.01 eV per atom, and by 0.02 in oxides."]}, "values": {"volume_Å3_per_atom": 9.99, "density_g_per_cm3": 4.29, "formation_energy_eV_per_atom": -1.4, "band_gap_eV": 0.73, "least_direct_gap_eV": 0.86, "magnetic_order": "antiferromagnetic", "net_spin_moment_μB_per_formula_unit": 0.0, "largest_atomic_spin_moment_μB": 1.49}, "structure": {"cell": {"a": 5.091, "b": 7.711, "c": 6.107}, "sites": [["Ni", "4a", 0, 0, 0], ["S", "4c", 0, 0.352, 0.25], ["O", "8f", 0, 0.2506, 0.0491], ["O", "8g", 0.2391, 0.4681, 0.25]], "relaxed_in": "LDA", "starting_structure": "a measured one from the Crystallography Open Database", "before_relaxation": {"space_group": "Cmcm", "cell": {"a": 5.155, "b": 7.842, "c": 6.338}, "sites": [["Ni", "4a", 0, 0, 0], ["S", "4c", 0, 0.36, 0.25], ["O", "8f", 0, 0.25, 0.05], ["O", "8g", 0.25, 0.48, 0.25]]}}, "measured": ["Measured at an unlisted temperature: a = 5.155 Å, b = 7.842 Å and c = 6.338 Å (Dimaras, Acta Crystallographica 10, 313, 1957; COD 2310561). The relaxed volume is 6.4% smaller. In the measured cell, the relaxed fractional coordinates put every atom within 0.11 Å of its measured place. One S atom's 4 nearest O in the measured crystal lie at a mean of 1.56 Å, and in the relaxed one the same atoms lie at a mean of 1.48 Å. Either the calculation or the measurement may be at fault, since published coordinates are often much less sure than the cell."], "notes_on_the_results": {"notes": ["Relaxed NiSO₄: space group Cmcm, 12 atoms in the primitive cell, 9.99 Å³ per atom, 4.29 g/cm³", "Neighbours: Ni has 6 O (2 at 1.96 and 4 at 2.04 Å) [NiO₆ octahedron, angles 81 to 99°]. S has 4 O (2 at 1.45 and 2 at 1.51 Å). O1 has 1 S at 1.45 Å and 1 Ni at 1.96 Å (S–O–Ni 131°). O2 has 1 S at 1.51 Å and 2 Ni at 2.04 Å. The shortest Ni–Ni distance is 3.05 Å.", "DFT ends in this structure both from the starting structure and from a learned potential's guess.", "Formation energy: −1.400 eV per atom, from ferromagnetic fcc Ni (space group Fm-3m), orthorhombic S₈ (space group Fddd) and O₂ molecules.", "Magnetism: antiferromagnetic, with no net moment. Spins are parallel out to 3.05 Å, and opposed in all of the Ni–Ni pairs at 4.62 Å and in none at 5.09 Å. The spins form alternating (010) layers, 3.9 Å apart. The moments within atomic spheres, whose radii are about 0.4 of each atom's shortest bond and so grow with it, are Ni ±1.49, O2 ±0.08 μB.", "This is the lowest state found from ten collinear starts. On the structure relaxed from parallel spins, rougher runs with fewer k-points give the states these energies in meV per Ni, by the share of Ni–Ni pairs that are opposed: this order (none at 3.06 Å and all at 4.63 Å), −61; all at 3.06 Å and none at 4.63 Å, −52; half at 3.06 Å and half at 4.63 Å, −47; none at 3.06 Å and half at 4.63 Å, −47; parallel, 0. With each relaxed and with the full k-points, this state lies 62 meV per Ni below parallel spins. The list leaves out further states, from −46 up.", "Band gap (LDA): 0.73 eV, indirect. The least direct gap is 0.86 eV. That is in the zone of the magnetic cell, which is twice as large as the crystal's primitive cell and folds its bands."]}, "run_times": {"this_calculation": ["LDA single point, 18 runs: from 6 s (12 atoms, 100 k-points, light settings) to 20 s (24 atoms, 64 k-points, spin-polarised, light settings) on 4 vCPUs (Intel Xeon), summing to 3.7 min.", "LDA single point (24 atoms, 160 k-points, spin-polarised): 10 s on 16 vCPUs (Intel Xeon).", "LDA relaxation, 2 runs (spin-polarised): 5 s (12 atoms, 144 k-points, 7 steps) and 15 s (24 atoms, 72 k-points, 6 steps) on 16 vCPUs (Intel Xeon).", "LDA relaxation (12 atoms, 72 k-points, spin-polarised, 6 steps): 11 s on 4 vCPUs (Intel Xeon).", "LDA single point with band energies, 2 runs (24 atoms, 160 k-points, spin-polarised): 8 s (bands at 28 k-points) and 41 s (bands at 116 k-points) on 16 vCPUs (AMD EPYC).", "Together these used 37 vCPU-minutes."]}}